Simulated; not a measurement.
{"property": "capture of carriers at a defect's level", "host": "zinc-blende GaAs", "formula": "GaAs", "space_group": "F-43m", "defect": "Se on a site of As next to a vacancy of Ga", "symbol": "Se_As–v_Ga", "level": "(0/-1)", "series": ["Capture at the levels of Se_As–v_Ga in zinc-blende GaAs", "Capture at the (0/-1) level of Se_As in zinc-blende GaAs, alone and with a neighbouring defect", "Capture at the (0/-1) level of v_Ga in zinc-blende GaAs, alone and with a neighbouring defect"], "method": "Every value is calculated by DFT, and not measured, in our plane-wave PAW DFT code. Each is under its method's name: the screened hybrid HSE06; DD-r²SCAN, which is r²SCAN with a share of 1/ε∞ = 0.086 of unscreened exact exchange; the middle-range hybrid HISS; or plain r²SCAN, whose gap is too narrow. The cell has 216 sites, on r²SCAN's lattice, with one mean-value k-point and smooth cutoffs centred on 300 eV (HSE06 and HISS) and 450 eV (DD-r²SCAN and r²SCAN). The defect's runs and the band edges take large frozen cores for As. Each charge's start came from a search of many sites, shapes and spins in r²SCAN and HSE06, on an earlier build. HSE06 relaxed those starts. To find two states that a downhill path joins, one charge's structure is then given the other charge and relaxed. Each method relaxed both states at those spins, and followed each along the line through the minima, with closed shells kept unpolarised. Lower electronic states were searched for at both minima's structures, and not at the other points. The points take a looser SCF tolerance than the default, which moved a test's energy by under 0.2 meV. Where the carrier leaves its orbital on the defect, the difference of the two curves is extended as a straight line. Levels have Kumagai and Oba's correction (Phys. Rev. B 89, 195205), and count from that method's own band edges. The ions beyond the cell are added, as a second vibration that a point charge displaces, to the relaxation energies, Huang–Rhys factors, light, barriers and cross-sections. Cross-sections follow Alkauskas, Yan and Van de Walle (Phys. Rev. B 90, 075202), on each method's anharmonic curves. All take HSE06's electron–phonon coupling with the bands within 26 meV of the edge, uncorrected for the cell's charge, and a point charge's Sommerfeld factor at HSE06's harmonic mean mass. That analysis is by our own code. There is no spin–orbit coupling, dispersion term, vibrational entropy or narrowing of the gap by vibrations.", "lab_check": {"result": "This kind missed most of the marks that were set before it was compared with measurements. Only its levels passed. The figures are HSE06's, mostly for Si, Ge and GaN, and no gate oxide or silicon nitride was checked.", "levels": "Passed in HSE06 and DD-r²SCAN, and missed in the other two. 55 of 57 were found, and missed by 0.13 eV on average (10% of the gap), and by up to 0.67. DD-r²SCAN's missed by 0.13, HISS's by 0.18 and r²SCAN's by 0.28. Differences within a host missed by 0.14 eV, which is 90% of their mean size, though those over 0.2 eV had the right sign in 93% of pairs. The only three in oxides (Ga₂O₃ and ZnO) were all about 0.4 eV too shallow (34 to 71% of their depth). HSE06's gaps of GaN and AlN are 8% too narrow, and the other hybrids' 5 to 16% too wide. Oxides' gaps may be further off.", "relaxation_energies": "Missed. 20 were too large by 0.17 eV on average (53% of the measured mean), as an offset and not a factor, and the other hybrids' were larger still. In GaN about 0.07 eV of that comes from how the measured ones are defined. Changes within a host were good to 28%, and those over 0.1 eV had the right sign in 96% of pairs. Ten phonon energies were 37% too low, largely as they leave out the ions beyond the cell.", "light": "Missed. All 16 energies were too low, by 0.45 eV on average (17%; DD-r²SCAN's missed by 12% and HISS's by 11%) and by up to 1.3 in ZnO, though changes over 0.2 eV within a host all had the right sign. Ten widths in GaN were within 11% on average, but their order was unreliable.", "cross_sections": "Missed badly. 30 of 44 got a value. The 16 that release under three times their relaxation energy were off by a median factor of 10, and by up to 10⁵. The other 14 were off by a median factor of about 6,000, and by up to 10¹⁰ or more, nearly all too low, as were all 7 at attractive centres.", "barriers": "Missed. The cross-sections' own had a value for only 11, which missed by 0.02 eV on average, or as much as their size. Of the 16 classical barriers on the curves, 8 were under 0.1 eV, and the rest were 0.12 to 2.3 eV. So a high barrier or a small cross-section here doesn't show that the real capture is slow."}, "known_error": "A random sample, of 69 levels of 25 defects, was repeated in HSE06 in a cell about twice as large, at one k-point. In gaps over 2 eV the levels moved by 0.3% of the gap on average, the relaxation energies by 1.5% of their mean and the barriers by 5% of theirs. In narrower gaps those were 1.3%, 7% and 27%, the last mostly in a few cases. Cross-sections typically moved under twofold, but at worst by over 10⁵ (in Ge). By the later, fuller set of those repeats, about one in nine distances between the minima, and one in seven Huang–Rhys factors, moved by 10% or more. Searching 26 crossings in all coordinates changed their barriers by about 20% of their mean, and lowered 5 by over 0.1 eV. In a small cell, VASP's HSE06 repeated 172 sums of the two relaxation energies to 0.3% of their mean in the wider gaps, and to 0.5% in the narrower. In one more it ended in another electronic state, and was 55% higher. A barrier that rests on an extended curve is rough. Searching 61 defects again, with three times the random moves, found a lower state at 7 of their 183 stable charges (4%).", "definitions": "Q is the mass-weighted distance along the straight line from the higher charge's minimum (x = 0) to the lower's (x = 1). A charge's relaxation energy is its energy at the other's structure above its own minimum. Its phonon energy is from the cell's curvature along Q about that minimum, and its Huang–Rhys factor counts the phonons in its relaxation. A barrier on the curves is the least classical energy at which the two states meet, with the carrier at its band's edge. Tunnelling or a crossing off the line can make a real activation energy far lower, and a repulsive centre's field adds to it. Marcus's is (released − λ)²/4λ, for the mean relaxation energy λ, where the two are within twofold. A capture is inverted if it releases more than the final charge's relaxation energy. Light's energies are vertical ones, between the level and that band's edge. They're given where they lie in the gap and both charges keep the carrier on the defect, and don't show that it glows. A width is at half height, for a Gaussian. It takes one vibration along the line for all those in the cell, and so is narrower than they would give wherever soft and stiff ones both take part. A cross-section is for direct capture by many phonons alone, into one final structure, and is the coefficient over √(3kT/m), with the density-of-states mass. It leaves out capture through excited or hydrogen-like states, other vibrations, Auger capture and light, so a real one can be far larger. The carrier is taken to be in its band, though many oxides trap holes by themselves. A host's atom between the sites, with an empty site beside it, has sometimes just swung aside by about 1 Å, with its bonds whole. A small v is a vacancy.", "notes_with_values_in_HSE06_unless_they_name_another_method": ["Some of these results are doubtful; see the notes after them."], "band_gap_eV": {"HSE06": 1.35, "DD-r²SCAN": 1.35, "HISS": 1.72, "r²SCAN": 0.96}, "level_above_valence_band_eV": {"HSE06": 0.2, "DD-r²SCAN": 0.22, "HISS": 0.39, "r²SCAN": 0.06}, "distance_between_the_minima_u½Å": {"HSE06": 3.28, "DD-r²SCAN": 3.22, "HISS": 4.18, "r²SCAN": 1.64}, "longest_move_of_an_atom_Å": {"HSE06": 0.23, "DD-r²SCAN": 0.24, "HISS": 0.35, "r²SCAN": 0.07}, "part_of_each_relaxation_energy_from_ions_beyond_the_cell_eV": 0.01, "states": [{"charge": 0, "net_spin_μB": 2, "structure_in_HSE06": "One Se lies on a 4-fold site of As, with 3 Ga at 2.47 to 2.48 Å. A 4-fold site of Ga is empty, 2.39 Å from the Se.", "relaxation_is_a_rough_one_from_an_extended_curve_in": "HSE06, DD-r²SCAN and r²SCAN", "relaxation_energy_eV": {"HSE06": 0.14, "DD-r²SCAN": 0.14, "HISS": 0.24, "r²SCAN": 0.04}, "phonon_energy_meV": {"HSE06": 11, "DD-r²SCAN": 10, "HISS": 12, "r²SCAN": 8}, "Huang_Rhys_factor": {"HSE06": 12.0, "DD-r²SCAN": 12.0, "HISS": 19.0, "r²SCAN": 2.9}}, {"charge": -1, "net_spin_μB": 1, "structure_in_HSE06": "One Se lies on a 4-fold site of As, with 3 Ga at 2.47 to 2.48 Å. A 4-fold site of Ga is empty, 2.40 Å from the Se.", "relaxation_energy_eV": {"HSE06": 0.18, "DD-r²SCAN": 0.17, "HISS": 0.36, "r²SCAN": 0.06}, "phonon_energy_meV": {"HSE06": 12, "DD-r²SCAN": 12, "HISS": 13, "r²SCAN": 12}, "Huang_Rhys_factor": {"HSE06": 14.0, "DD-r²SCAN": 13.0, "HISS": 26.0, "r²SCAN": 4.2}}], "electron_capture": {"reaction": "Se_As–v_Ga(0) + e⁻ → Se_As–v_Ga(-1)", "centre": "neutral", "energy_released_eV": {"HSE06": 1.15, "DD-r²SCAN": 1.13, "HISS": 1.33, "r²SCAN": 0.9}, "barrier_rests_on_an_extended_curve_in": "HSE06, DD-r²SCAN, HISS and r²SCAN", "barrier_on_the_curves_eV": {"HSE06": 2.15, "DD-r²SCAN": 2.05, "HISS": "0.7 to 1.3, by where the extension begins", "r²SCAN": "1.4 to over 2.5, by where the extension begins"}, "Marcus's_barrier_eV": {"HSE06": 1.53, "DD-r²SCAN": 1.49, "HISS": 0.88, "r²SCAN": "over 2.5"}, "emitted_light_eV": {"HSE06": 0.98, "DD-r²SCAN": 0.95, "HISS": 0.97, "r²SCAN": 0.84}, "its_width_at_0_K_eV": {"HSE06": 0.1, "DD-r²SCAN": 0.1, "r²SCAN": 0.08}, "absorbed_light_that_frees_the_carrier_eV": {"HISS": 1.57}, "doubts_on_the_cross_section": "In HSE06 the capture releases over three times its relaxation energy, where one vibration gives far too little, and other routes usually take over.", "direct_multiphonon_cross_section_at_300_K_cm²": {"HSE06": "under 1e-24", "DD-r²SCAN": "under 1e-24"}, "in_HSE06": {"coupling_eV_per_u½Å": 0.0013, "coupling_taken_at": "Se_As–v_Ga(0)", "Sommerfeld_factor_at_300_K": 1.0}}, "hole_capture": {"reaction": "Se_As–v_Ga(-1) + h⁺ → Se_As–v_Ga(0)", "centre": "attractive", "energy_released_eV": {"HSE06": 0.2, "DD-r²SCAN": 0.22, "HISS": 0.39, "r²SCAN": 0.06}, "barrier_rests_on_an_extended_curve_in": "HSE06, DD-r²SCAN, HISS and r²SCAN", "barrier_on_the_curves_eV": {"HSE06": 0.01, "DD-r²SCAN": 0.01, "HISS": 0.05, "r²SCAN": 0.0}, "Marcus's_barrier_eV": {"HSE06": 0.0, "DD-r²SCAN": 0.01, "HISS": 0.01, "r²SCAN": 0.0}, "emitted_light_eV": {"HISS": 0.15}, "its_width_at_0_K_eV": {"HISS": 0.1}, "absorbed_light_that_frees_the_carrier_eV": {"HSE06": 0.37, "DD-r²SCAN": 0.4, "HISS": 0.75, "r²SCAN": 0.11}, "doubts_on_the_cross_section": "A value over 7.3e-14 cm² passes what s-wave scattering allows at 300 K, so it only shows that the capture is very fast.", "direct_multiphonon_cross_section_at_300_K_cm²": {"HSE06": 2.7e-13, "DD-r²SCAN": 2.2e-13, "HISS": 1.1e-13, "r²SCAN": 1.7e-13}, "its_range_among_the_hybrids_in_decades": 0.4, "in_HSE06": {"coupling_eV_per_u½Å": 0.018, "coupling_taken_at": "Se_As–v_Ga(0)", "Sommerfeld_factor_at_300_K": 4.5, "coefficient_at_300_K_cm³_per_s": 4.2e-06, "cross_section_cm²": {"150 K": 5.7e-13, "450 K": 1.7e-13}, "its_activation_energy_near_300_K_eV": -0.03}}, "agreement_between_methods": {"the_level_lies": {"in the gap's lower half": "HSE06, DD-r²SCAN, HISS and r²SCAN"}, "the_lower_barrier_on_the_curves_is": {"the hole's": "HSE06 and DD-r²SCAN"}, "the_electron's_capture_is": {"inverted": "HSE06, DD-r²SCAN, HISS and r²SCAN"}, "the_hole's_capture_is": {"inverted": "HSE06, DD-r²SCAN, HISS and r²SCAN"}, "range_of_λ_among_the_hybrids_as_percent_of_its_mean": 69}, "atoms_in_HSE06": {"orbital_that_takes_the_carrier": "By Löwdin's projections at x = 0.5 and one k-point, which can make like atoms differ, it has 24% on As3 (mostly p), 18% on As1 (mostly p) and 5% on As2 (mostly p), and 17% on the half of the atoms that is furthest from the defect.", "bonds_and_near_distances_that_change_most_Å_from_0_to_-1": ["As3–As2 3.865 → 3.646", "As3–Se1 3.913 → 3.744", "As3–As1 3.642 → 3.534", "Ga4–As1 2.464 → 2.422", "As3–Ga5 2.461 → 2.422", "Ga7–As7 2.448 → 2.477", "As4–Ga5 2.461 → 2.489", "As6–Ga6 2.446 → 2.471", "As5–Ga5 2.451 → 2.475"], "shortest_distances_between_a_vacancy's_neighbours_Å": ["As–As 3.64 → 3.53 (4.01 in the perfect crystal)", "As–As 3.64 → 3.67 (4.01 in the perfect crystal)", "As–Se 3.76 → 3.72 (4.01 in the perfect crystal)", "As–As 3.86 → 3.65 (4.01 in the perfect crystal)", "As–Se 3.91 → 3.74 (4.01 in the perfect crystal)", "As–Se 3.91 → 3.92 (4.01 in the perfect crystal)"], "columns": "atom | place at x = 0, in Å from the defect's middle | move to x = 1, in Å | moments at x = 0 and 1, in μB | Bader charges likewise", "nearest_atoms": ["Se1 | 0.69 0.68 0.69 | -0.01 0.01 0.00 | 0.02 0.01 | -0.79 -0.79", "As1 | -1.96 0.50 -1.96 | 0.00 0.04 0.04 | 0.20 0.03 | -0.64 -0.65", "As2 | -2.10 -2.06 0.63 | 0.02 -0.03 0.01 | 0.46 0.46 | -0.58 -0.57", "As3 | 0.63 -2.06 -2.10 | -0.11 0.07 0.19 | 0.46 0.08 | -0.58 -0.64", "Ga1 | 2.17 -0.65 2.17 | -0.01 -0.01 -0.03 | 0.00 0.00 | 0.88 0.88", "Ga2 | 2.15 2.17 -0.66 | -0.01 -0.01 -0.01 | 0.00 0.00 | 0.88 0.87", "Ga3 | -0.66 2.17 2.15 | -0.01 0.01 -0.01 | 0.00 0.00 | 0.88 0.88", "Ga4 | -3.45 2.04 -0.75 | -0.02 0.03 -0.06 | 0.03 0.00 | 0.79 0.77", "Ga5 | 2.08 -3.47 -0.70 | -0.02 0.00 -0.09 | 0.03 0.00 | 0.80 0.78", "Ga6 | 2.09 -0.68 -3.51 | -0.08 -0.09 0.08 | 0.03 0.02 | 0.80 0.78", "As4 | 3.54 -2.08 0.72 | -0.01 -0.02 -0.02 | 0.00 0.00 | -0.81 -0.82", "Ga7 | -0.72 -3.50 -3.53 | 0.10 0.04 0.07 | 0.02 0.00 | 0.80 0.78", "As5 | 0.72 -4.93 0.72 | 0.03 -0.01 -0.02 | 0.00 0.00 | -0.81 -0.82", "As6 | 0.71 0.74 -4.94 | -0.01 -0.02 0.04 | 0.00 0.01 | -0.81 -0.82", "As7 | -2.14 -2.10 -4.95 | 0.03 0.00 0.04 | 0.00 0.00 | -0.81 -0.82"]}, "curves_in_HSE06": {"columns": "x | Q in u½Å | the cell's energy in eV above its own minimum, of Se_As–v_Ga(0) | of Se_As–v_Ga(-1). Brackets mark a point that the curve leaves out, as one charge's electrons are changing their state there or before it, and a dash one that wasn't obtained.", "points": ["-3.85 | -12.61 | 2.585 | –", "-2.83 | -9.27 | 1.394 | –", "-1.90 | -6.21 | 0.613 | –", "-1.00 | -3.28 | 0.162 | (0.443)", "0.00 | 0.00 | 0.000 | 0.163", "0.25 | 0.82 | 0.009 | 0.099", "0.50 | 1.64 | 0.035 | 0.046", "0.75 | 2.46 | 0.074 | 0.011", "1.00 | 3.28 | (0.119) | 0.000", "1.85 | 6.07 | (0.316) | 0.149", "2.72 | 8.89 | – | 0.604", "3.61 | 11.82 | – | 1.390", "4.59 | 15.04 | – | 2.551"]}, "host_crystal": {"primitive_cell_Å": ["2.8340 -2.8341 0.0000", "-2.8340 0.0000 -2.8340", "2.8340 2.8341 0.0000"], "supercell_matrix": [[3, 6, 3], [3, 0, 3], [3, 0, -3]], "nearest_image_Å": 17, "means_over_directions_in_r²SCAN": {"optical_permittivity": 11.67, "static_permittivity": 13.6, "mean_longitudinal_optical_phonon_meV": 36}, "masses_of_one_band_and_valley_in_HSE06": {"electron": {"density_of_states": 0.061, "harmonic_mean": 0.061}, "hole": {"density_of_states": 0.58, "harmonic_mean": 0.13}}}, "notes_on_the_results": {"notes_with_values_in_HSE06_unless_they_name_another_method": ["In the search for starts Se_As–v_Ga(0) had another spin within 0.1 eV, so its spin is undecided.", "In HISS the range of the electron's barrier includes an extension from a point at which two orbitals seem to mix, which tends to be too high.", "In HISS the carrier changes its orbital on the defect between the minima. The curves keep to one orbital, so barriers beyond that change are less sure.", "In r²SCAN the carrier's orbital reaches across much of the cell, so its values may depend on the cell's size.", "In this host bonds that should be equal can come out slightly unequal. "]}, "run_times": ["HSE06 relaxation and search for lower electronic states in our DFT code, 3 runs (215 atoms): 44 to 69 s each on one H100.", "HSE06 in our DFT code: both charges' relaxations, the points of both curves, and the searches for lower electronic states (215 atoms): 346 s on one H100.", "HSE06 relaxation of the perfect supercell, and band edges in the primitive cell, in our DFT code (216 atoms): 13 s on one H200.", "HSE06 electron–phonon couplings with the band edges in our DFT code (215 atoms): 127 s on one H100.", "DD-r²SCAN in our DFT code: both charges' relaxations, the points of both curves, and the searches for lower electronic states (215 atoms): 612 s on one H100.", "DD-r²SCAN relaxation of the perfect supercell, and band edges in the primitive cell, in our DFT code (216 atoms): 23 s on one H100.", "HISS in our DFT code: both charges' relaxations, the points of both curves, and the searches for lower electronic states (215 atoms): 579 s on one H100.", "HISS relaxation of the perfect supercell, and band edges in the primitive cell, in our DFT code (216 atoms): 24 s on one H100.", "r²SCAN in our DFT code: both charges' relaxations, the points of both curves, and the searches for lower electronic states (215 atoms): 4,183 s on 32 vCPUs (AMD EPYC 9755).", "r²SCAN relaxation of the perfect supercell, and band edges in the primitive cell, in our DFT code (216 atoms): 41 s on 32 vCPUs (AMD EPYC)."]}